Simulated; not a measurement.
{"material": "amorphous Ga₆₃Zn₃₂Sn₅ oxide", "nominal_atomic_percent": {"Ga": 26.64, "O": 57.72, "Sn": 2.11, "Zn": 13.53}, "how_its_cells_were_made": "The learned potential PET-MAD-S 1.6 cooled 6 melts of about 97 atoms (starting temperature 2800 to 3100 K) at 61 to 69 K/ps, with its pressure corrected to DFT's, to 45% of their starting temperature, and then to 300 K in a few ps. VASP, in r²SCAN+rVV10 without spin, then relaxed each glass's atoms and volume at 0 K. Springs kept the hot anions from pairing. So fast a quench leaves more disorder than a real glass has, and the composition may really crystallise or unmix.", "cell": "Number 2 of 6. One cell's values scatter about the glass's.", "atoms_in_the_cell": {"Ga": 26, "O": 56, "Sn": 2, "Zn": 13}, "structure": {"method": "A learned potential's quench, last relaxed in r²SCAN+rVV10 by our DFT code.", "cubic_cell_side_angstrom": 10.593, "positions_angstrom": {"Ga": [[5.86, 8.29, 8.44], [3.71, 0.57, 4.06], [7.93, 4.51, 1.41], [0.45, 2.42, 4.63], [0.68, 4.24, 1.9], [5.02, 5.41, 2.62], [9.28, 9.57, 2.06], [2.72, 1.61, 6.78], [10.43, 5.52, 4.39], [8.64, 2.03, 2.64], [6.45, 1.62, 0.34], [3.82, 3.59, 0.2], [10.16, 6.88, 1.07], [9.82, 4.55, 9.17], [0.78, 7.04, 7.25], [3.24, 8.9, 6.35], [5.52, 2.98, 7.29], [9.53, 1.39, 10.37], [8.37, 0.81, 5.2], [6.2, 9.13, 5.51], [8.38, 3.74, 6.33], [2.68, 8.58, 9.64], [6.98, 5.52, 8.91], [7.42, 0.53, 8.02], [2.94, 3.29, 3.34], [1.67, 5.81, 9.89]], "O": [[3.79, 4.94, 3.83], [8.41, 6.31, 1.73], [5.6, 4.34, 8.53], [10.21, 2.77, 9.23], [9.5, 3.57, 2.1], [10.18, 0.16, 9.05], [0.63, 7.5, 10.24], [9.05, 8.54, 0.52], [5.73, 1.23, 7.73], [6.78, 6.8, 7.49], [3.39, 10.12, 2.55], [8.86, 0.66, 1.42], [6.75, 4.93, 3.18], [9.84, 7.96, 7.55], [7.25, 1.49, 3.87], [6.41, 7.15, 9.93], [3.86, 6.06, 6.68], [4.7, 2.0, 10.48], [1.94, 1.48, 3.55], [7.76, 1.54, 9.62], [8.86, 6.51, 4.78], [7.66, 10.04, 6.16], [3.14, 0.12, 5.77], [3.79, 3.08, 6.65], [8.16, 4.79, 10.16], [7.11, 2.8, 1.6], [0.98, 2.02, 6.33], [5.36, 7.24, 2.29], [0.36, 6.03, 2.62], [5.01, 4.82, 0.89], [0.71, 5.51, 8.31], [6.55, 3.83, 5.9], [2.49, 3.64, 1.57], [0.21, 5.06, 0.26], [1.2, 3.93, 3.82], [5.03, 8.9, 6.88], [8.5, 1.84, 6.8], [3.12, 8.05, 4.75], [1.0, 6.26, 5.6], [2.04, 9.92, 0.08], [0.68, 1.52, 0.82], [4.47, 9.15, 9.43], [2.73, 4.25, 9.51], [7.3, 9.45, 8.78], [0.36, 9.32, 2.63], [3.11, 6.9, 10.27], [2.13, 8.31, 7.75], [6.25, 10.45, 0.93], [4.45, 2.26, 3.71], [9.64, 3.84, 5.04], [2.75, 0.96, 8.44], [7.88, 9.0, 3.13], [8.62, 4.93, 7.68], [9.76, 1.2, 4.05], [6.26, 7.38, 4.88], [5.31, 10.01, 4.19]], "Sn": [[1.59, 0.08, 1.93], [7.49, 6.99, 3.37]], "Zn": [[4.46, 0.48, 9.19], [3.47, 4.7, 7.86], [2.84, 6.16, 5.03], [4.18, 8.46, 3.23], [6.47, 10.46, 2.77], [4.86, 6.76, 0.32], [6.13, 3.14, 4.04], [10.33, 1.6, 7.68], [9.98, 8.81, 9.29], [8.52, 6.98, 6.65], [7.18, 8.96, 0.1], [1.48, 0.97, 9.74], [5.64, 5.96, 6.13]]}}, "density": {"method": "The volume that VASP's r²SCAN+rVV10 gave after the learned potential's quench.", "known_error": "It was 4% from the measured density (root mean square) in 45 oxide glasses and dense films.", "g_per_cm3": 5.3}, "thermal_conductivity": {"method": "Calculated by the harmonic theory of Allen and Feldman, in r²SCAN+rVV10 without spin, by our plane-wave PAW DFT code. That relaxed the cell's atoms again at its volume, to 0.003 eV/Å, and found its force constants by perturbation theory, at 500 eV and Γ. They were interpolated to 4×4×4 wavevectors, with the long-ranged forces of the Born charges. A mode's diffusivity sums its couplings to the others by the heat flux, and we gave that sum's delta function a Gaussian's standard deviation of 1.1 meV, which is four spacings of the lower half of the modes. The modes have Bose–Einstein statistics, and the structure is frozen at every temperature. Anharmonicity, the long free paths of sound waves, any electrons' heat and a film's interfaces are left out.", "known_error": "It usually reads low, and it failed its check on films. For about 55 bulk oxide glasses at room temperature, it gave a median 0.8 of the measured value, and 0.65 to 1.1 for eight in ten. About a quarter of those were measured as diffusivities, which we multiplied by our own heat capacities. For 19 oxide and nitride films the median was 0.8 too, but that range was 0.5 to 1.6, and it predicted the changes between one laboratory's films no better than assuming none. In–Zn and In–Ga–Zn oxides read 0.45 to 0.75, and no oxide of Hf or Zr could be checked. Other temperatures are nearly unchecked, and the cold values can be much lower still, as Si₃N₄'s was at 100 K.", "at_300_k_w_per_m_k": 0.779, "along_x_y_and_z_at_300_k_w_per_m_k": [0.788, 0.763, 0.786], "by_temperature_w_per_m_k": {"100 K": 0.446, "150 K": 0.584, "200 K": 0.674, "250 K": 0.736, "300 K": 0.779, "400 K": 0.833, "500 K": 0.863, "600 K": 0.881}}, "dielectric_response": {"method": "Perturbation theory in r²SCAN+rVV10 by our DFT code, on a shifted 2×2×2 mesh, with the ions' part from the harmonic modes at Γ. One soft mode can dominate that part in a cell.", "known_error": "These weren't themselves checked against measurements. In 356 oxide cells both constants were a median 2% above those of a method in VASP, whose static constant erred by about 25% against measured oxides. That one was 1.6 to 1.8 times too high for five of nine films with much La or Zr, and only 0.4 to 0.6 of the four highest measured constants, those of Nb₂O₅, SrTa₂O₆, LaLuO₃ and a bismuth borate.", "electronic_dielectric_constant": 3.69, "static_dielectric_constant": 11.1, "mean_born_charges_e": {"Ga": 2.92, "O": -1.98, "Sn": 3.85, "Zn": 2.09}}, "run_times": ["r²SCAN+rVV10 relaxation, perturbation theory with a field and Allen–Feldman sums in our DFT code (97 atoms): 596 s on 16 vCPUs (AMD EPYC)."]}